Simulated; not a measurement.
{"formula": "LaAu3Al", "space_group": "P6_3/mmc", "property": "plasma frequency and Fermi velocity", "method": {"name": "r²SCAN", "program": "The DFT code and BoltzTraP2 26.3.1", "known_error": "In our tests on 28 metals, its plasma frequencies missed the measured ones by 13% in the median and were mostly too high, most of all in the magnets Fe and FeSn, at 1.7 and 2.6 times the measured."}, "notes": ["BoltzTraP2 interpolated the bands from 528 irreducible k-points. The sums over the Fermi surface are at 300 K, without spin–orbit coupling. The plasma frequency is Drude's, unscreened. All electrons are taken to have one mean free path λ, which isn't calculated. Correlations that make electrons heavier are left out."], "values": {"plasma_frequency_eV": 4.34, "rms_fermi_velocity_1e5_m_per_s": 4.52, "resistivity_times_mean_free_path_1e-16_ohm_m2": 13.5, "lowest_plasma_frequency_eV": 4.23, "highest_plasma_frequency_eV": 4.55, "resistivity_times_mean_free_path_along_best_axis_1e-16_ohm_m2": 12.5, "resistivity_times_mean_free_path_along_worst_axis_1e-16_ohm_m2": 14.1}, "structure": {"cell": {"a": 6.62, "c": 5.645}, "sites": [["La", "2c", "1/3", "2/3", 0.25], ["Au", "6h", 0.809, 0.618, 0.25], ["Al", "2a", 0, 0, 0]], "relaxed_in": "r²SCAN", "starting_structure": "a calculated one from the Alexandria database"}, "ground_state": {"method": "r²SCAN", "program": "dft", "energy_above_hull_meV_per_atom": 62, "magnetic_order": "none"}, "notes_on_the_results": {"notes": ["The plasma frequency is 4.23 eV in the ab plane and 4.55 along c, with a root mean square of 4.34. On their own k-mesh, these sums have 0.76 states per eV and atom at the Fermi level.", "The resistivity times λ is 14.1 × 10⁻¹⁶ Ω m² in the ab plane and 12.5 along c, with a harmonic mean of 13.5."]}, "run_times": {"this_property": ["r²SCAN single point with band energies (10 atoms, 252 k-points, bands at 40 k-points): 14 s on 4 vCPUs (AMD EPYC).", "r²SCAN single point with band energies, 6 runs (10 atoms, 252 k-points): from 9 s (bands at 98 k-points) to 29 s (bands at 320 k-points) on 16 vCPUs (AMD EPYC), summing to 1.8 min.", "BoltzTraP2, band interpolation and Boltzmann transport, 4 runs (10 atoms, 7 bands): from 5 s (98 irreducible k-points) to 9 s (216 irreducible k-points) on 4 vCPUs (AMD EPYC), summing to 27 s.", "Together these used 32 vCPU-minutes."]}}